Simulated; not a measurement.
{"step": "a step that breaks Si106–H246 and forms Si106–Si115 and H245–H246, which the search gave in place of Si–H + H in a bond of the channel → bare Si + H₂, in a cell of charge +1", "site": "a dangling bond on Si, backed by three Si (a centre of the Pb family)", "place": "0.8 Å into the Si from interface 1, Si(001) under Si₂N₂O", "stack": "Si₂N₂O on Si(001)", "model": "The clean cell has 244 atoms and is 11.5 × 11.5 Å in the plane. It repeats 18 Å of Si and 10 Å of amorphous Si₂N₂O, with no vacuum. In the plane the Si has r²SCAN's lattice constant (a = 5.444 Å). The film is one small, fully bonded network of about 2.9 g/cm³, which stands in for the glass. The channel's atoms with one, two and three bonds to O or N number 2, 6 and 1 at interface 1, and 2, 6 and 1 at interface 2. The cell is one of 48 networks that were annealed by switching bonds under a model of springs, with eight H atoms on chosen sorts of site. The learned potential PET-MAD relaxed the lowest, and r²SCAN chose among eight for a low energy, a clean gap, a small field in the channel and a usual density. The first choice broke bonds as it aged, and this is a later one. The cell was aged until 47 anneals and pushes with PET-MAD proposed nothing that r²SCAN put 0.01 eV lower. r²SCAN then relaxed its atoms and its period. A real interface has many local structures, and this is only one.", "method": "Plane-wave PAW DFT in our DFT code, with waves that fade out about a cutoff of 510 eV and end at 561, the one k-point (¼, ¼, ¼) and 0.01 eV of Gaussian smearing. A model of springs sketched routes for this step, with its possible partners and the sides from which they meet. A learned potential followed those, and proposed 4 routes. The meta-GGA r²SCAN took a single point at each one's top, and relaxed the ends of each, with all atoms free in a fixed lattice. It ran a climbing-image nudged elastic band of five inner images on 2 of them, and the one with about the lowest top is given, with a preference for the named bonds and for low ends. The screened hybrid HSE06 then relaxed that route's ends and band again. The values in the double range-separated hybrid HISS are single points on HSE06's structures. A charge's periodic images are removed by this study's own solution of Komsa and Pasquarello's model for layered dielectrics. A band edge is the bulk's in the same functional, lined up by the potential in its layer. Every functional's start, top and end were solved with a search for lower electronic states. This is one step at one site of one model, and another mechanism can be lower. The energies have no vibrations, tunnelling or temperature.", "known_errors": "Against 10 measured activation energies of H₂'s reaction with dangling bonds and of the H's loss, with zero-point terms, HSE06 was 0.35 eV off on average (16% of their size). That missed our marks, but beat predicting no change between like cases. The others' mean misses were: HISS 0.36 eV (17%), r²SCAN 0.39 eV (18%). At the Si and Ge of a channel, its barriers counted from H₂ in the gas were on average 0.33 eV too low (21%), and its energies to free an H atom 0.48 eV too high (18%). Some of the measured barriers count from H₂ dissolved in the oxide, which could move that first error by 0.1 eV (6%) either way. Those are all in Si, SiGe, SiC or SiO₂, and no other material's, passivant's or step's energy was checked. In 162 cases drawn at random, a wider search from another seed found a top over 0.1 eV lower in r²SCAN for 11, by up to 1.05 eV (65% of its barrier). In 124 cases, VASP's r²SCAN barrier on the same structures differed by 0.01 eV on average (0.9%). A site alone was relaxed once from the clean stack's structure, with no search for lower forms. ", "notes": ["The path was begun for the named step, so a more direct one between these ends can be much lower.", "In HSE06 the step between the relaxed ends differs from its name, as Si115–H245 is bonded at both ends.", "In HSE06 the end's H₂ is stretched, so it is bound to the site and not free.", "The two paths differ in whether Si115–H245 and Si115–H246 change, so some of the functionals' spread may come from that."], "conventions": "The reaction energy is the end's less the start's. Each is this route's own local minimum, with the reactants or the products side by side, and their lowest form can lie well under it. Atoms keep their numbers in the clean stack, but for added ones and the site's own H, which follow those, and z runs across the layers. Each near atom is given in one periodic image, so a bond may cross the cell's edge. An IAO charge is an atom's charge in our DFT code's intrinsic atomic orbitals. This thin cell's gap is wider than the bulk's, so it can hold a carrier on atoms that it would leave in a thick layer.", "bonds_in_HSE06": {"broken": ["Si106–H246"], "formed": ["Si106–Si115", "H245–H246"]}, "barrier_eV": {"HSE06": 1.14, "HISS": 1.31, "r²SCAN": 1.17}, "reverse_barrier_eV": {"HSE06": 0.57, "HISS": 0.62, "r²SCAN": 0.53}, "reaction_energy_eV": {"HSE06": 0.57, "HISS": 0.69, "r²SCAN": 0.64}, "eV over the neutral dangling bond alone, H₂ in the gas and a hole at the valence edge of Si": {"start": {"HSE06": -0.45, "HISS": -0.72, "r²SCAN": -0.2}, "top": {"HSE06": 0.69, "HISS": 0.59, "r²SCAN": 0.96}, "end": {"HSE06": 0.12, "HISS": -0.03, "r²SCAN": 0.43}}, "agreement_of_the_functionals": {"spread_of_the_barrier": "0.17 eV, or 15% of HSE06's barrier", "all_give_the_reaction_energy_one_sign": true}, "paths": {"HSE06": {"distance_along_it_angstrom": [0.0, 1.29, 2.93, 4.08, 5.3, 6.47, 8.17], "uncorrected_energy_eV": [0.0, 1.14, 0.56, 0.62, 0.66, 0.69, 0.56], "lengths_angstrom": {"Si99–H246": [3.49, 3.44, 4.91, 4.55, 5.6, 5.82, 4.88], "Si106–Si115": [3.23, 2.57, 2.43, 2.43, 2.42, 2.4, 2.43], "Si106–H246": [1.72, 2.04, 3.43, 3.46, 4.32, 4.33, 3.41], "Si115–H245": [1.47, 1.57, 1.75, 1.89, 2.32, 2.66, 1.74], "H245–H246": [2.39, 1.11, 0.82, 0.79, 0.76, 0.75, 0.83]}}, "r²SCAN": {"distance_along_it_angstrom": [0.0, 1.35, 2.58, 3.26, 4.52, 5.31, 6.23], "uncorrected_energy_eV": [0.0, 1.16, 0.77, 0.64, 0.64, 0.67, 0.64], "lengths_angstrom": {"Si99–H246": [3.49, 3.44, 4.14, 4.68, 5.65, 5.72, 5.9], "Si106–Si115": [3.25, 2.56, 2.42, 2.43, 2.41, 2.4, 2.4], "Si106–H246": [1.74, 2.06, 3.09, 3.49, 4.4, 4.38, 4.42], "Si115–H245": [1.48, 1.57, 1.81, 1.87, 2.37, 2.84, 2.57], "Si115–H246": [1.61, 1.6, 1.82, 1.79, 2.44, 2.35, 2.5], "H245–H246": [2.43, 1.1, 0.79, 0.81, 0.75, 0.75, 0.75]}}}, "hydrogen's_vibrations_in_r²SCAN": {"moving_atoms_with_all_others_held": ["H245", "H246"], "harmonic_modes_per_cm": {"start": [501, 598, 675, 837, 1567, 2225], "top": ["993i", 439, 618, 742, 1760, 1935], "end": [146, 308, 519, 526, 563, 4289]}, "zero_point_energy_to_add_eV": {"barrier": {"H": -0.056, "D": -0.04}, "reverse_barrier": {"H": -0.053, "D": -0.038}, "reaction_energy": {"H": -0.003, "D": -0.002}}}, "rates": {"about": "Estimates as (kT/h) exp(−barrier/kT), with any zero-point term above, and with no entropy or tunnelling. They are for atoms that already lie as at that end, so the supply of a reactant isn't in them. A barrier under 0.15 eV has none, nor has a path with no top between its ends, or an end that is held or that lies over a dip. The isotope ratio is from the harmonic partition functions of the modes above. An error of 0.1 eV is a factor of 18 at 125 °C, and of 6 at 400 °C.", "forward at 125 °C": {"log10_per_second": {"HSE06": -0.8, "HISS": -3.0, "r²SCAN": -1.2}, "spread_in_decades": 2.2, "rate_over_that_with_D_for_every_moving_H": 1.7}, "forward at 400 °C": {"log10_per_second": {"HSE06": 5.0, "HISS": 3.8, "r²SCAN": 4.8}, "spread_in_decades": 1.2, "rate_over_that_with_D_for_every_moving_H": 1.5}, "reverse at 125 °C": {"log10_per_second": {"HSE06": 6.4, "HISS": 5.7, "r²SCAN": 6.9}, "spread_in_decades": 1.2, "rate_over_that_with_D_for_every_moving_H": 2.6}, "reverse at 400 °C": {"log10_per_second": {"HSE06": 9.3, "HISS": 8.9, "r²SCAN": 9.6}, "spread_in_decades": 0.7, "rate_over_that_with_D_for_every_moving_H": 2.2}}, "electrons_in_HSE06": {"gap of Si, eV": 1.13, "start": {"iao_charges": {"H245": -0.08, "H246": -0.12, "Si115": 0.31, "Si99": 0.0, "Si106": 0.18}, "localised orbitals over the valence edge of Si": [{"eV": 0.82, "spin": "both", "filling": 0.0, "largest_shares": {"Si106": 0.23, "Si115": 0.13, "H246": 0.12, "Si87": 0.04}}]}, "top": {"iao_charges": {"H245": 0.03, "H246": 0.12, "Si115": 0.15, "Si99": 0.0, "Si106": -0.02}, "localised orbitals over the valence edge of Si": [{"eV": 1.13, "spin": "both", "filling": 0.0, "largest_shares": {"Si115": 0.1, "Si118": 0.06, "H246": 0.04, "Si106": 0.04}}]}, "end": {"iao_charges": {"H245": 0.06, "H246": 0.14, "Si115": 0.18, "Si99": 0.01, "Si106": -0.04}}}, "ends_in_HSE06": {"start": [{"atom": "H245", "bonds_angstrom": {"Si115": 1.472}}, {"atom": "H246", "bonds_angstrom": {"Si115": 1.615, "Si106": 1.722}, "bond_angles_degrees": [150.9]}, {"atom": "Si115", "bonds_angstrom": {"H245": 1.472, "H246": 1.615, "Si100": 2.324, "Si118": 2.409}, "bond_angles_degrees": [101.5, 105.4, 107.4, 107.5, 115.1, 118.5]}, {"atom": "Si99", "bonds_angstrom": {"Si106": 2.336, "Si90": 2.347, "Si108": 2.362, "Si87": 2.384}, "bond_angles_degrees": [97.6, 107.0, 108.0, 110.1, 115.3, 118.6]}, {"atom": "Si106", "bonds_angstrom": {"H246": 1.722, "Si99": 2.336, "Si114": 2.347, "Si98": 2.361}, "bond_angles_degrees": [87.2, 103.3, 111.1, 116.2, 117.7, 118.0]}], "end": [{"atom": "H245", "bonds_angstrom": {"H246": 0.826, "Si115": 1.738}, "bond_angles_degrees": [85.8]}, {"atom": "H246", "bonds_angstrom": {"H245": 0.826}}, {"atom": "Si115", "bonds_angstrom": {"H245": 1.738, "Si100": 2.354, "Si106": 2.431, "Si118": 2.445}, "bond_angles_degrees": [85.0, 102.9, 107.0, 112.3, 115.2, 126.5]}, {"atom": "Si99", "bonds_angstrom": {"Si90": 2.345, "Si108": 2.37, "Si106": 2.38, "Si87": 2.38}, "bond_angles_degrees": [104.7, 105.4, 107.2, 108.3, 113.5, 117.9]}, {"atom": "Si106", "bonds_angstrom": {"Si114": 2.346, "Si98": 2.376, "Si99": 2.38, "Si115": 2.431}, "bond_angles_degrees": [94.6, 104.9, 109.8, 109.9, 113.8, 124.0]}]}, "near_atoms_in_HSE06_angstrom": {"start": {"H246": [-0.32, 0.7, -0.4], "H245": [1.4, 0.02, 1.13], "Si115": [1.14, 1.11, 0.18], "Si106": [-1.4, 0.45, -1.71], "O236": [0.39, -2.33, 0.62], "N136": [-0.64, -0.33, 2.56], "Si190": [-0.04, -1.9, 2.11], "Si114": [-3.11, 0.28, -0.12], "Si184": [-2.24, -0.1, 2.12], "N137": [-2.6, 1.32, 1.22], "N123": [-2.83, -1.18, 0.88], "Si100": [2.67, 0.82, -1.54], "Si99": [-1.19, -1.53, -2.93], "Si118": [0.92, 3.3, 1.16], "O239": [1.24, -2.18, 3.06], "Si98": [-1.23, 2.45, -2.94], "Si108": [-1.25, -3.59, -1.77], "N173": [-0.61, 3.81, 1.75], "O237": [4.16, 0.14, 1.11], "Si177": [-0.45, -0.08, 4.29], "Si90": [0.77, -1.39, -4.22], "O224": [1.16, 0.14, 4.38], "Si109": [4.45, 1.3, -0.03], "Si196": [1.96, -1.29, 4.21], "Si189": [4.4, -1.15, 2.06], "N161": [3.47, -0.86, 3.56], "Si87": [-3.23, -1.36, -4.16]}, "top, those over 0.1 Å from the start": {"H246": [0.0, 0.0, 0.0], "H245": [0.9, 0.02, 0.64], "Si115": [0.87, 1.31, -0.24], "Si106": [-1.18, 0.53, -1.57]}, "end, those over 0.1 Å from the start": {"H246": [0.71, 0.25, 1.31], "H245": [1.36, 0.06, 0.83], "Si115": [0.76, 1.29, -0.24], "Si106": [-1.16, 0.53, -1.53], "Si99": [-1.16, -1.43, -2.87]}}, "other_routes_in_r²SCAN": ["Its top lies 0.14 eV under the given one's, and in it N136–H245 also forms and H245–H246 doesn't change as named."], "run_times": ["r²SCAN relaxation in our DFT code (244 atoms): 43 s on 16 vCPUs (AMD EPYC).", "r²SCAN single point with a search for lower states in our DFT code, 5 runs (243 to 245 atoms): 87 to 503 s each on 16 vCPUs (AMD EPYC, AMD EPYC 9755, Intel Xeon).", "sketches of the reaction's routes from a model of springs: 5 s on 2 vCPUs (AMD EPYC).", "searches for saddles and their ends with a learned potential, and not DFT (245 atoms): 80 s on one shared H100.", "r²SCAN single point in our DFT code, 4 runs (245 atoms): 30 to 74 s each on 16 vCPUs (AMD EPYC, Intel Xeon).", "r²SCAN relaxation of a reaction's end in our DFT code, 9 runs (243 to 245 atoms): 60 to 826 s each on 16 vCPUs (AMD EPYC, Intel Xeon, Intel Xeon 6975P-C, Intel Xeon Platinum 8259CL).", "r²SCAN elastic band in our DFT code, 2 runs (245 atoms): 814 to 2,444 s each on 16 vCPUs (AMD EPYC, Intel Xeon).", "HSE06 relaxation in our DFT code (244 atoms): 251 s on 16 vCPUs (AMD EPYC).", "HSE06 single point with a search for lower states in our DFT code, 4 runs (244 to 245 atoms): 364 to 1,107 s each on 32 vCPUs (AMD EPYC, AMD EPYC 9755, Intel Xeon).", "HSE06 relaxation of a reaction's end in our DFT code, 2 runs (245 atoms): 502 to 660 s each on 16 vCPUs (AMD EPYC 9755, Intel Xeon).", "HSE06 elastic band in our DFT code (245 atoms): 2,328 s on 32 vCPUs (Intel Xeon).", "HSE06 relaxation of a reaction's end in our DFT code (243 atoms): 23 s on one H100.", "HSE06 single point with a search for lower states in our DFT code (243 atoms): 28 s on one H100.", "HISS single point with a search for lower states in our DFT code, 4 runs (244 to 245 atoms): 365 to 1,074 s each on 32 vCPUs (AMD EPYC, Intel Xeon).", "HISS single point with a search for lower states in our DFT code (243 atoms): 43 s on one H100.", "r²SCAN displacements of hydrogen in our DFT code, 3 runs (245 atoms): 220 to 433 s each on 16 vCPUs (AMD EPYC, Intel Xeon 6975P-C)."]}